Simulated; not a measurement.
{"formula": "Sr2AgBi", "space_group": "P4/mmm", "property": "optical response and colour of a metal", "method": {"name": "r²SCAN+rVV10", "program": "dft", "known_error": "In our tests on 21 metals, its reflectance near 633 nm missed the measured one by 4 percentage points in the median, but by 19 to 28 in copper, TiN and AuAl₂, and in an earlier test by 38 in VN."}, "notes": ["The spectrum is that of independent particles, without local fields or spin–orbit coupling. The free electrons' damping isn't calculated, but taken as 0.1 eV. The transitions between bands are smeared by 0.1 eV, and their lifetimes, which would smooth peaks and dips, are left out.", "A reflectance is a flat surface's at normal incidence, and the colour is that of its mirror reflection in daylight. They and ε are means over polarisations. The film is free-standing and has that mean ε, and the sunlight is AM1.5G. The sphere is far smaller than the wavelength, and a value for a range is a mean over photon energy.", "r²SCAN+rVV10 puts the filled d bands of Ag too high, so any transitions from them begin too low, in a true metal by some tenths of an eV.", "The lowest plasmon is taken as the first energy at which ε₁ rises through zero with an ε₂ under 2, or under 5 if that zero is sharp. The strongest peak of energy loss can lie far higher. Over 8 eV ε₁ often grazes zero, so the plasmon can be many eV wide, and another zero could have counted. Its energy hasn't been tested against measurement."], "structure": {"cell": {"a": 5.518, "c": 4.166}, "sites": [["Sr", "2e", 0, 0.5, 0.5], ["Ag", "1a", 0, 0, 0], ["Bi", "1c", 0.5, 0.5, 0]], "relaxed_in": "r²SCAN+rVV10", "starting_structure": "a calculated one from the Alexandria database"}, "values": {"unscreened_plasma_energy_of_free_electrons_eV": 3.07, "least_unscreened_plasma_energy_over_polarisations_eV": 2.2, "polarisation_of_plasmon_and_onset": "along c", "lowest_plasmon_eV": 10.52, "interband_onset_eV": null, "reflectance_percent": {"450 nm": 43, "550 nm": 43, "633 nm": 44, "650 nm": 45}, "permittivity_at_633_nm": {"ε1": -1.2, "ε2": 13}, "interband_ε2": {"0.5 eV": 14, "0.75 eV": 16, "1 eV": 16, "1.25 eV": 19, "1.5 eV": 18, "2 eV": 13, "3 eV": 7.5, "5 eV": 5.0}, "plasmonic_quality_−ε1/ε2_at_633_nm": 0.09, "colour_CIELAB": {"L*": 72, "a*": -1, "b*": 1, "C*": 1}, "sunlight_absorbed_by_an_opaque_piece_percent": 51, "daylight_through_a_10_nm_film_percent": 37, "width_of_hyperbolic_range_eV": 0.0, "absorption_of_a_small_sphere_in_water_um2_per_um3": {"400 to 700 nm": 23, "700 to 1350 nm": 9.0}, "mean_interband_ε2_from_800_to_2500_nm": 17}, "ground_state": {"method": "r²SCAN+rVV10", "program": "dft", "energy_above_hull_meV_per_atom": 137, "magnetic_order": "none"}, "notes_on_the_results": {"notes": ["The free electrons' plasma energy is 3.07 eV (2.2 across c and 4.3 along c). The plasmon is given for light polarised along c, where the crystal conducts best. That polarisation's ε₁ first rises through zero at 1.80 eV, but with an ε₂ of 4.4 that is too damped to count as a plasmon. With such a loss a zero counts only if its width is under a fifth of its energy, and this one's width is 0.87 eV. The lowest zero that is sharp, or has little loss, is the plasmon at 10.52 eV.", "Up to 8 eV, the mean ε₂ of the transitions between bands has a local peak of 22 at 1.4 eV. For light polarised along c, the ε₂ of the transitions between bands is already over 1 at 0.3 eV, the lowest energy that is looked at, so no onset is given. A clear window, in which it stays under 1 just above the plasmon, is looked for only where the plasmon lies under 5 eV.", "At 633 nm, by axis, ε is −2.5 + 18i across c and 1.4 + 4.4i along c. Depending on the polarisation, it reflects 55% across c and 24% along c, a contrast of 31 points.", "Between 0.5 and 5 eV, a small sphere of it in water absorbs with its most prominent peak at 1.60 eV, where its cross-section for each volume is 18 μm² per μm³ and ε is −2.9 + 4.3i for the polarisation that absorbs most. By 5 eV that cross-section has risen further, to 89. The sphere's plasmon needs ε₁ near −3.5 and a small ε₂.", "From 1.80 eV to 4.03 eV, ε₁ is negative for one polarisation and positive for another, and that is the widest of several such stretches. But to count as hyperbolic it has to be larger in size than ε₂ in both, and no such range is 0.05 eV wide. Within that stretch it comes nearest at 2.48 eV, where ε is −3.7 + 11i across c and 5.0 + 5.9i along c.", "The remaining notes are on the crystal's structure and ground state.", "Another structure of this formula, one built by analogy with a form of Sr₂AuBi, in space group Fm-3m, lies 59 meV per atom below the crystal."]}, "run_times": {"this_property": ["r²SCAN+rVV10 single point with independent-particle optics (4 atoms, 448 k-points, 112-point k-mesh for the optics, 73 bands, k·p interpolation between the k-points): 41 s on 4 vCPUs (Intel Xeon)."]}}